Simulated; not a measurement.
{"formula": "Lu2MnS4", "space_group": "Fd-3m", "property": "relaxed structure and formation energy", "method": {"name": "r²SCAN", "program": "dft", "known_error": "On compounds other than oxides and halides in our tests, it missed measured formation enthalpies by 0.06 eV per atom and volumes by 1.6% on average. Its competing phases and elements may have used any of our builds. Put on one zero, their energies agreed within 0.13 meV per atom in nine of ten, but about one magnetic run in fifty ended in another state."}, "notes": ["A learned potential took the relaxation's first steps, and DFT finished it. No distortion of lower symmetry was looked for, except any that an order of spins or orbitals brings, so the crystal may be unstable against one.", "The hull is built from a list of measured and predicted phases of these elements, in the same method. Most of those were relaxed by a learned potential and then loosely by DFT, which in a few left the potential's cell as it was.", "In our tests the cohesive energies of 22 transition metals missed by 0.4 eV per atom on average, and a compound carries its elements' errors in proportion.", "Our list of phases has no other structure of this formula, so none was compared.", "Its gap is called direct or indirect in the zone of the magnetic cell, which is twice as large as the crystal's primitive cell and folds its bands.", "r²SCAN can choose the wrong magnetic order, or give one to a crystal that really has none."], "caution": "Some of these results are doubtful; see the notes after them.", "structure": {"origin_choice": 2, "cell": {"a": 10.899}, "sites": [["Lu", "16c", 0, 0, 0], ["Mn", "8b", 0.375, 0.375, 0.375], ["S", "32e", 0.2453, 0.2453, 0.2453]], "relaxed_in": "r²SCAN", "before_relaxation": {"source": "a measured one from the Crystallography Open Database", "space_group": "Fd-3m", "origin_choice": 2, "cell": {"a": 10.921}, "sites": [["Lu", "16c", 0, 0, 0], ["Mn", "8b", 0.375, 0.375, 0.375], ["S", "32e", 0.252, 0.252, 0.252]]}}, "values": {"formation_energy_eV_per_atom": -1.986, "energy_above_hull_meV_per_atom": 0, "cohesive_energy_eV_per_atom": 5.37, "band_gap_eV": 1.96, "gap_is_direct": true, "least_direct_gap_eV": 1.96, "density_g_per_cm3": 5.47, "volume_Å3_per_atom": 23.12, "magnetic_order": "antiferromagnetic", "kind_of_order_is_decided_in_this_method": true, "net_moment_μB_per_formula_unit": 0.0, "dimensions_of_bonding": 3, "is_polar": false, "nearest_neighbours_Å": {"Mn–S": 2.45, "Lu–S": 2.67}, "neighbours": {"Lu": "6 S at 2.67 Å [LuS₆ octahedron]", "Mn": "4 S at 2.45 Å [MnS₄ tetrahedron]", "S": "1 Mn at 2.45 Å and 3 Lu at 2.67 Å"}, "shortest_distances_of_other_pairs_Å": {"Lu–Lu": 3.85}, "lowest_mixture_of_other_formulas": [{"formula": "Lu2S3", "space_group": "Fddd", "share_of_atoms": 0.714, "formation_energy_eV_per_atom": -2.325, "structure_is_by_analogy": true}, {"formula": "MnS", "space_group": "F-43m", "share_of_atoms": 0.286, "formation_energy_eV_per_atom": -1.12, "structure_is_from": "the Materials Project"}], "energy_above_that_mixture_meV_per_atom": -5}, "measured": ["Measured at an unlisted temperature: a = 10.921 Å (Comptes Rendus Hebdomadaires des Seances de l'Academie des Sciences 258, 2585, 1964; COD 1536485). The relaxed volume is 0.6% smaller. In the measured cell, the relaxed fractional coordinates put every atom within 0.13 Å of its measured place. One Mn atom's 4 nearest S in the measured crystal lie at a mean of 2.33 Å, and in the relaxed one the same atoms lie at a mean of 2.45 Å. Either the calculation or the measurement may be at fault, since published coordinates are often much less sure than the cell.", "Measured: density 5.44 g/cm³ (spinel).", "Measured: volume 23.26 Å³/atom (diffraction)."], "notes_on_the_results": {"notes": ["Through its 6 S, Lu shares edges with 6 Lu, and corners with 6 Mn. Through its 4 S, Mn shares corners with 12 Lu.", "The formation energy is relative to hcp Lu (ferromagnetic in r²SCAN, unlike the real metal; the moments lower that metal by about 25 meV per Lu atom), antiferromagnetic δ-Mn (lower in r²SCAN than its usual form) and orthorhombic S₈.", "The MnS in the mixture lies 45 meV per atom below its usual form, which is in space group Fm-3m (COD 9008675).", "The relaxed crystal is itself among the listed phases, one from the Materials Project, and the Materials Project or the COD lists a sample in its space group.", "Without a U, the gap in r²SCAN of a compound with moments on an open d shell can be several times too narrow."]}, "run_times": {"relaxation_and_ground_state": ["r²SCAN single point, 6 runs (14 atoms, spin-polarised): from 8 s (3×3×3 k-mesh, light settings) to 15 s (128 k-points) on 4 vCPUs (AMD EPYC), summing to 71 s.", "r²SCAN single point, 5 runs (28 atoms, spin-polarised): from 10 s (32 k-points, light settings) to 21 s (64 k-points) on 16 vCPUs (AMD EPYC), summing to 66 s.", "r²SCAN relaxation (14 atoms, 3×3×3 k-mesh, spin-polarised, 5 steps): 17 s on 4 vCPUs (AMD EPYC).", "r²SCAN single point with band energies, 2 runs (28 atoms, 64 k-points, spin-polarised): 38 s (bands at 4 k-points) and 48 s (bands at 42 k-points) on 16 vCPUs (AMD EPYC).", "Together these used 46 vCPU-minutes."]}}